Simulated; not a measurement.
{"formula": "ZnNiPt2O6", "space_group": "Cmmm", "property": "infrared spectrum", "method": {"name": "r²SCAN+U (U = 2.4 eV on Ni), from the harmonic vibrations at Γ and the Born charges", "program": "dft", "known_error": "In our tests of r²SCAN on 200 measured infrared and Raman lines of 41 crystals, half of the frequencies were within 1.6% and nine in ten within 7%, soft ones worst, but no intensity was compared with a measurement."}, "notes": ["By symmetry, the optical modes are 3Ag + 3B1g + B2g + 2B3g, seen in Raman spectra alone; 4B1u + 6B2u + 6B3u, seen in infrared spectra alone; and 2Au, seen in neither.", "Only a few kinds of bond are examined in naming a mode's motion, so it may also stretch others.", "The lines are at their harmonic, transverse frequencies. Stability away from Γ wasn't calculated. Intensities are areas, averaged over directions and for a mole of the formula as it's written. A relative one has the largest as 100, and is null where symmetry forbids the line. Brackets give the direction of the field that is absorbed. Only the main shares of the kinetic energy are given.", "The values leave out spin–orbit coupling.", "The remaining notes are on the crystal's structure and ground state.", "In a compound of low-spin Fe, Co or Ni without moments, the gap in r²SCAN+U can be too wide as well as too narrow."], "structure": {"cell": {"a": 6.932, "b": 9.758, "c": 3.136}, "sites": [["Zn", "2a", 0, 0, 0], ["Ni", "2b", 0.5, 0, 0], ["Pt", "4f", 0.25, 0.25, 0.5], ["O", "4j", 0, 0.1448, 0.5], ["O", "8p", 0.1971, 0.3739, 0]], "relaxed_in": "r²SCAN+U (U = 2.4 eV on Ni)", "starting_structure": "a calculated one, made by putting other elements into a structure from the Materials Project or the Crystallography Open Database and relaxing it with the learned potential PET-OMat"}, "values": {"infrared_active_lines": 16, "strongest_line_cm-1": 629, "its_intensity_km_per_mol": 1166, "total_intensity_km_per_mol": 3755, "highest_polar_longitudinal_frequency_cm-1": 755, "lines": [{"frequency_cm-1": 85, "symmetry": "B3u (∥ a)", "relative_intensity": 5, "raman_active": false, "kinetic_energy": "Zn 83%"}, {"frequency_cm-1": 125, "symmetry": "Au", "relative_intensity": null, "raman_active": false, "kinetic_energy": "Pt 90%"}, {"frequency_cm-1": 151, "symmetry": "B2u (∥ b)", "relative_intensity": 8, "raman_active": false, "kinetic_energy": "Pt 44%, Zn 44%"}, {"frequency_cm-1": 151, "symmetry": "B1u (∥ c)", "relative_intensity": 5, "raman_active": false, "kinetic_energy": "Zn 84%"}, {"frequency_cm-1": 175, "symmetry": "B3u (∥ a)", "relative_intensity": 0, "raman_active": false, "kinetic_energy": "Pt 84%"}, {"frequency_cm-1": 213, "symmetry": "B1u (∥ c)", "relative_intensity": 8, "raman_active": false, "kinetic_energy": "Ni 82%, Pt 16%"}, {"frequency_cm-1": 228, "symmetry": "B2u (∥ b)", "relative_intensity": 4, "raman_active": false, "kinetic_energy": "Pt 51%, Zn 42%"}, {"frequency_cm-1": 262, "symmetry": "B1g", "relative_intensity": null, "raman_active": true, "kinetic_energy": "O 100%"}, {"frequency_cm-1": 276, "symmetry": "B3u (∥ a)", "relative_intensity": 0, "raman_active": false, "kinetic_energy": "Ni 60%, Pt 20%, O 20%"}, {"frequency_cm-1": 294, "symmetry": "B3g", "relative_intensity": null, "raman_active": true, "kinetic_energy": "O 100%"}, {"frequency_cm-1": 326, "symmetry": "B2u (∥ b)", "relative_intensity": 4, "raman_active": false, "kinetic_energy": "Ni 72%, Pt 20%"}, {"frequency_cm-1": 397, "symmetry": "Ag", "relative_intensity": null, "raman_active": true, "kinetic_energy": "O 100%"}, {"frequency_cm-1": 417, "symmetry": "B1u (∥ c)", "relative_intensity": 12, "raman_active": false, "kinetic_energy": "O 93%"}, {"frequency_cm-1": 434, "symmetry": "B2u (∥ b)", "relative_intensity": 0, "raman_active": false, "kinetic_energy": "O 94%"}, {"frequency_cm-1": 511, "symmetry": "B3u (∥ a)", "relative_intensity": 10, "raman_active": false, "kinetic_energy": "O 73%, Ni 19%"}, {"frequency_cm-1": 536, "symmetry": "Ag", "relative_intensity": null, "raman_active": true, "kinetic_energy": "O 100%"}, {"frequency_cm-1": 553, "symmetry": "B3g", "relative_intensity": null, "raman_active": true, "kinetic_energy": "O 100%"}, {"frequency_cm-1": 557, "symmetry": "B2u (∥ b)", "relative_intensity": 22, "raman_active": false, "kinetic_energy": "O 87%"}, {"frequency_cm-1": 568, "symmetry": "B2g", "relative_intensity": null, "raman_active": true, "kinetic_energy": "O 100%"}, {"frequency_cm-1": 600, "symmetry": "Au", "relative_intensity": null, "raman_active": false, "kinetic_energy": "O 90%"}, {"frequency_cm-1": 629, "symmetry": "B1u (∥ c)", "relative_intensity": 100, "raman_active": false, "kinetic_energy": "O 88%"}, {"frequency_cm-1": 648, "symmetry": "B3u (∥ a)", "relative_intensity": 77, "raman_active": false, "kinetic_energy": "O 95%"}, {"frequency_cm-1": 654, "symmetry": "B1g", "relative_intensity": null, "raman_active": true, "kinetic_energy": "O 100%"}, {"frequency_cm-1": 689, "symmetry": "B1g", "relative_intensity": null, "raman_active": true, "kinetic_energy": "O 100%", "motion": "stretches Ni–O"}, {"frequency_cm-1": 702, "symmetry": "B2u (∥ b)", "relative_intensity": 54, "raman_active": false, "kinetic_energy": "O 88%", "motion": "stretches Ni–O"}, {"frequency_cm-1": 729, "symmetry": "Ag", "relative_intensity": null, "raman_active": true, "kinetic_energy": "O 100%", "motion": "stretches Ni–O"}, {"frequency_cm-1": 745, "symmetry": "B3u (∥ a)", "relative_intensity": 13, "raman_active": false, "kinetic_energy": "O 87%", "motion": "stretches Ni–O"}]}, "ground_state": {"method": "r²SCAN+U", "program": "dft", "energy_above_hull_meV_per_atom": 51, "magnetic_order": "none"}, "notes_on_the_results": {"notes": ["The Born charges, as means over directions and each element's atoms, are 2.46 for Zn, 1.08 for Ni, 2.68 for Pt and −1.48 for O. A line's dipole needn't follow from the mean Born charges, since their principal values run from 1.98 to 3.19 for Zn, from −0.88 to 2.37 for Ni, from 0.57 to 4.41 for Pt and from −2.67 to −0.43 for O."]}, "run_times": {"this_property": ["r²SCAN+U DFPT Γ-point phonons, permittivity and Born charges with their ground state (10 atoms, 144 k-points, further k-points of its own for the field's response): 40 s on 16 vCPUs (AMD EPYC)."]}}